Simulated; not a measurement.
{"formula": "SrMnO4", "space_group": "P2_1/c", "property": "phonon spectrum", "method": {"name": "harmonic phonons by finite displacements in r²SCAN+U", "program": "The DFT code for the forces and phonopy 4.13 for the interpolation, with our own scripts for the force constants and sums", "known_error": "In our tests of r²SCAN on magnetic insulators, mostly with a U, the highest optical frequency at Γ, without any longitudinal shift, was typically 1% from the measured one and at worst 35% (17 crystals), and the entropy, which lacks the spins' part, up to 22% too low (4)."}, "notes": ["The force constants are from frozen waves at 8 distinct wavevectors, on a superlattice that is at least 13 Å across. The softest waves were calculated again with more k-points.", "The sums over the modes are given whether or not the crystal survives to each temperature, and leave out anharmonicity, thermal expansion and the spins' part.", "An instability between the calculated wavevectors could be missed, as could a weak one to a uniform strain.", "The Debye temperature is that of a Debye spectrum with the same mean frequency, and can lie far from the usual one, which rests on the sound waves.", "The dispersion's lines are in the reciprocal axes of the conventional cell, and run from Γ up to the wave that doubles the primitive cell. A point with * is interpolated, which is least sure for the lowest branches, and can make a real mode imaginary. Without the LO–TO splitting, its longitudinal modes may be too low at ζ = 0, and any interpolated point is less sure.", "Wavevectors q are in the reciprocal axes of the conventional cell.", "The remaining notes are on the crystal's structure and ground state.", "In our tests on oxides, the gap in r²SCAN with a U missed measured ones by 0.5 eV on average, and was about as often too wide as too narrow.", "r²SCAN+U can choose the wrong magnetic order, or give one to a crystal that really has none."], "caution": "Some of these results are doubtful; see the notes after them.", "values": {"has_imaginary_modes": false, "highest_frequency_cm-1": 956, "optical_frequencies_at_gamma_cm-1": [56, 67, 74, 77, 86, 89, 89, 101, 104, 108, 113, 113, 113, 121, 123, 127, 134, 134, 143, 146, 155, 157, 161, 165, 177, 184, 189, 190, 191, 195, 203, 205, 216, 278, 299, 304, 308, 324, 340, 349, 360, 366, 368, 369, 370, 379, 380, 393, 394, 400, 404, 404, 417, 808, 811, 825, 844, 854, 860, 862, 875, 887, 898, 902, 902, 910, 916, 924, 941], "frequencies_at_zone_boundary_cm-1": {"q = (0, 0, 1/2)": [41, 41, 55, 55, 70, 70, 85, 85, 92, 92, 103, 103, 110, 110, 112, 112, 126, 126, 131, 131, 145, 145, 148, 148, 161, 161, 173, 173, 177, 177, 193, 193, 199, 199, 206, 206, 292, 292, 305, 305, 338, 338, 352, 352, 364, 364, 371, 371, 387, 387, 388, 388, 402, 402, 409, 409, 805, 805, 833, 833, 848, 848, 870, 870, 883, 883, 895, 895, 921, 921, 948, 948], "q = (0, 1/2, 0)": [45, 45, 54, 54, 67, 67, 88, 88, 95, 95, 98, 98, 104, 104, 118, 118, 123, 123, 133, 133, 138, 138, 147, 147, 167, 167, 173, 173, 176, 176, 187, 187, 198, 198, 212, 212, 287, 287, 308, 308, 334, 334, 355, 355, 368, 368, 372, 372, 379, 379, 390, 390, 401, 401, 414, 414, 808, 808, 825, 825, 851, 851, 870, 870, 887, 887, 912, 912, 919, 919, 933, 933], "q = (0, 1/2, 1/2)": [45, 45, 74, 74, 79, 79, 86, 86, 95, 95, 98, 98, 104, 104, 116, 116, 132, 132, 137, 137, 145, 145, 145, 145, 159, 159, 169, 169, 175, 175, 188, 188, 193, 193, 210, 210, 296, 296, 302, 302, 342, 342, 349, 349, 368, 368, 369, 369, 387, 387, 387, 387, 402, 402, 410, 410, 814, 814, 816, 816, 860, 860, 871, 871, 877, 877, 894, 894, 927, 927, 947, 947], "q = (1/2, 0, 0)": [52, 57, 68, 74, 80, 84, 91, 94, 97, 102, 104, 104, 112, 112, 116, 121, 129, 134, 138, 139, 146, 147, 149, 150, 152, 162, 165, 173, 181, 182, 184, 185, 194, 198, 213, 223, 286, 291, 301, 310, 341, 344, 345, 358, 365, 366, 366, 367, 381, 387, 392, 396, 399, 400, 407, 408, 806, 814, 827, 833, 846, 857, 865, 871, 876, 892, 893, 896, 912, 930, 953, 956], "q = (1/2, 0, 1/2)": [58, 58, 61, 61, 81, 81, 85, 85, 94, 94, 110, 110, 114, 114, 118, 118, 124, 124, 139, 139, 147, 147, 154, 154, 164, 164, 166, 166, 177, 177, 184, 184, 200, 200, 215, 215, 281, 281, 306, 306, 340, 340, 352, 352, 364, 364, 368, 368, 385, 385, 395, 395, 401, 401, 408, 408, 818, 818, 825, 825, 855, 855, 868, 868, 878, 878, 915, 915, 926, 926, 936, 936], "q = (1/2, 1/2, 1/2)": [69, 69, 74, 74, 82, 82, 87, 87, 95, 95, 106, 106, 110, 110, 126, 126, 134, 134, 135, 135, 146, 146, 151, 151, 158, 158, 171, 171, 175, 175, 178, 178, 207, 207, 207, 207, 283, 283, 304, 304, 343, 343, 351, 351, 365, 365, 371, 371, 389, 389, 389, 389, 401, 401, 411, 411, 810, 810, 827, 827, 857, 857, 860, 860, 876, 876, 922, 922, 924, 924, 939, 939], "q = (1/2, 1/2, 0)": [74, 74, 80, 80, 85, 85, 96, 96, 98, 98, 106, 106, 114, 114, 118, 118, 121, 121, 134, 134, 141, 141, 155, 155, 163, 163, 171, 171, 176, 176, 181, 181, 194, 194, 218, 218, 294, 294, 300, 300, 341, 341, 355, 355, 362, 362, 373, 373, 384, 384, 395, 395, 399, 399, 407, 407, 815, 815, 821, 821, 854, 854, 862, 862, 872, 872, 903, 903, 936, 936, 948, 948]}, "dispersion_cm-1": {"(ζ, 0, 0)": {"ζ = 0": [0, 0, 0, 56, 67, 75, 77, 86, 89, 89, 101, 104, 108, 113, 113, 113, 121, 123, 127, 134, 134, 143, 146, 155, 157, 161, 165, 177, 184, 189, 190, 191, 195, 203, 205, 216, 279, 299, 304, 308, 324, 340, 349, 360, 366, 368, 369, 370, 379, 380, 393, 394, 400, 404, 404, 417, 808, 811, 825, 844, 854, 860, 862, 875, 887, 898, 902, 902, 910, 916, 924, 941], "ζ = 1/4*": [33, 42, 63, 64, 73, 77, 86, 94, 94, 101, 102, 105, 108, 110, 115, 120, 125, 130, 132, 134, 143, 143, 150, 152, 159, 160, 162, 175, 178, 186, 187, 191, 192, 199, 209, 218, 284, 291, 305, 308, 333, 344, 346, 358, 365, 366, 367, 370, 380, 384, 389, 397, 401, 401, 405, 414, 809, 813, 827, 835, 850, 858, 860, 874, 882, 887, 896, 903, 919, 923, 938, 947], "ζ = 1/2": [52, 57, 68, 74, 80, 84, 91, 94, 97, 102, 104, 104, 112, 112, 116, 121, 129, 134, 138, 139, 146, 147, 149, 150, 152, 162, 165, 173, 181, 182, 184, 185, 194, 198, 213, 223, 286, 291, 301, 310, 341, 344, 345, 358, 365, 366, 366, 367, 381, 387, 392, 396, 399, 400, 407, 408, 806, 814, 827, 833, 846, 857, 865, 871, 876, 892, 893, 896, 912, 930, 953, 956]}, "(0, ζ, 0)": {"ζ = 0": [0, 0, 0, 56, 67, 75, 77, 86, 89, 89, 101, 104, 108, 113, 113, 113, 121, 123, 127, 134, 134, 143, 146, 155, 157, 161, 165, 177, 184, 189, 190, 191, 195, 203, 205, 216, 279, 299, 304, 308, 324, 340, 349, 360, 366, 368, 369, 370, 379, 380, 393, 394, 400, 404, 404, 417, 808, 811, 825, 844, 854, 860, 862, 875, 887, 898, 902, 902, 910, 916, 924, 941], "ζ = 1/4*": [22, 31, 55, 57, 65, 69, 80, 83, 85, 95, 98, 103, 105, 108, 109, 119, 122, 125, 134, 136, 136, 144, 144, 150, 157, 165, 169, 174, 180, 185, 188, 190, 194, 201, 209, 214, 281, 295, 306, 309, 328, 338, 351, 359, 367, 368, 369, 372, 379, 380, 392, 393, 399, 403, 409, 416, 805, 817, 819, 840, 846, 859, 864, 874, 888, 893, 901, 913, 915, 917, 927, 939], "ζ = 1/2": [45, 45, 54, 54, 67, 67, 88, 88, 95, 95, 98, 98, 104, 104, 118, 118, 123, 123, 133, 133, 138, 138, 147, 147, 167, 167, 173, 173, 176, 176, 187, 187, 198, 198, 212, 212, 287, 287, 308, 308, 334, 334, 355, 355, 368, 368, 372, 372, 379, 379, 390, 390, 401, 401, 414, 414, 808, 808, 825, 825, 851, 851, 870, 870, 887, 887, 912, 912, 919, 919, 933, 933]}, "(0, 0, ζ)": {"ζ = 0": [0, 0, 0, 56, 67, 75, 77, 86, 89, 89, 101, 104, 108, 113, 113, 113, 121, 123, 127, 134, 134, 143, 146, 155, 157, 161, 165, 177, 184, 189, 190, 191, 195, 203, 205, 216, 279, 299, 304, 308, 324, 340, 349, 360, 366, 368, 369, 370, 379, 380, 393, 394, 400, 404, 404, 417, 808, 811, 825, 844, 854, 860, 862, 875, 887, 898, 902, 902, 910, 916, 924, 941], "ζ = 1/4*": [23, 29, 52, 53, 68, 71, 78, 86, 90, 90, 92, 102, 110, 110, 113, 120, 123, 126, 129, 136, 136, 144, 150, 151, 158, 163, 165, 175, 181, 184, 190, 194, 194, 201, 204, 213, 283, 299, 302, 307, 329, 344, 346, 358, 365, 365, 369, 371, 381, 384, 390, 394, 400, 403, 405, 414, 806, 809, 825, 845, 852, 852, 864, 873, 877, 894, 894, 902, 915, 923, 934, 946], "ζ = 1/2": [41, 41, 55, 55, 70, 70, 85, 85, 92, 92, 103, 103, 110, 110, 112, 112, 126, 126, 131, 131, 145, 145, 148, 148, 161, 161, 173, 173, 177, 177, 193, 193, 199, 199, 206, 206, 292, 292, 305, 305, 338, 338, 352, 352, 364, 364, 371, 371, 387, 387, 388, 388, 402, 402, 409, 409, 805, 805, 833, 833, 848, 848, 870, 870, 883, 883, 895, 895, 921, 921, 948, 948]}}, "density_of_states": {"bin_width_cm-1": 50, "percent_of_modes": [1, 13, 17, 15, 4, 3, 6, 14, 5, 0, 0, 0, 0, 0, 0, 0, 6, 9, 7, 0]}, "mean_frequency_cm-1": 361, "mean_frequency_by_element_cm-1": {"Sr": 118, "Mn": 403, "O": 411}, "debye_temperature_of_the_mean_frequency_K": 692, "widest_gap_cm-1": 386, "branch_groups": [{"branches": 36, "range_cm-1": [0, 223], "kinetic_energy_percent": {"O": 51, "Sr": 33, "Mn": 16}}, {"branches": 4, "range_cm-1": [278, 310], "kinetic_energy_percent": {"O": 97}}, {"branches": 8, "range_cm-1": [324, 373], "kinetic_energy_percent": {"O": 84, "Mn": 15}}, {"branches": 8, "range_cm-1": [379, 417], "kinetic_energy_percent": {"O": 84, "Mn": 16}}, {"branches": 16, "range_cm-1": [803, 956], "kinetic_energy_percent": {"O": 78, "Mn": 22}}], "zero_point_energy_meV_per_atom": 67.1, "vibrational_free_energy_meV_per_atom": {"50 K": 67, "100 K": 64, "200 K": 51, "298 K": 31, "600 K": -68, "1000 K": -254}, "vibrational_entropy_J_per_K_mol_atoms": {"50 K": 2.3, "100 K": 7.5, "200 K": 16.7, "298 K": 23.7, "600 K": 38.4, "1000 K": 50.4}, "isochoric_heat_capacity_J_per_K_mol_atoms": {"50 K": 4.8, "100 K": 10.3, "200 K": 16.0, "298 K": 18.9, "600 K": 22.8, "1000 K": 24.1}, "isochoric_specific_heat_at_298_K_J_per_g_K": 0.55, "mean_on_site_force_constant_N_per_m": {"Sr": 84, "Mn": 880, "O": 239}, "rms_displacement_along_one_axis_at_298_K_Å": {"Sr": 0.101, "Mn": 0.089, "O": 0.127}, "rms_displacement_along_one_axis_at_0_K_Å": {"Sr": 0.044, "Mn": 0.041, "O": 0.068}, "rms_displacement_by_axis_at_298_K_Å": {"Sr": {"a": 0.103, "b": 0.097, "c": 0.098}, "Mn": {"a": 0.087, "b": 0.088, "c": 0.088}, "O": {"a": 0.123, "b": 0.128, "c": 0.124}}}, "structure": {"cell": {"a": 6.722, "b": 7.374, "c": 8.569, "beta": 126.45}, "sites": [["Sr", "4e", 0.1721, 0.1577, 0.2729], ["Mn", "4e", 0.3101, 0.6651, 0.1975], ["O", "4e", 0.1143, 0.664, 0.6195], ["O", "4e", 0.2042, -0.0041, 0.7618], ["O", "4e", 0.3268, 0.6038, 0.0225], ["O", "4e", 0.4085, 0.2187, 0.1215]], "relaxed_in": "r²SCAN+U (U = 1.7 eV on Mn)", "starting_structure": "a guess, made by putting other elements into another crystal's structure, and relaxing or resizing it with learned potentials"}, "ground_state": {"method": "r²SCAN+U", "program": "dft", "energy_above_hull_meV_per_atom": 110, "magnetic_order": "ferromagnetic", "kind_of_order_is_decided_in_this_method": false}, "notes_on_the_results": {"notes": ["With so small a gap the electrons are smeared by 0.15 eV, as a metal's are, which can put some of them across it.", "The band gap in r²SCAN+U is too small for Born charges, so the LO–TO splitting is left out near Γ, and the top of each band of modes may be too low. So may the highest frequency, and any gap between the bands may be too wide or not be real.", "The zone's boundary is listed only where a wave doubles the cell. The softest mode there has 52% of its kinetic energy on Sr, 28% on O and 20% on Mn, and moves the atoms mostly along a.", "The forces are those of its calculated ferromagnetic order at 0 K.", "The remaining notes are on the crystal's structure and ground state.", "The magnetic order is undecided, since the lowest states are too close to rank with confidence.", "The gap depends on the order: in r²SCAN+U and on the same k-points, another state, with opposed spins and no net moment, has a gap that is 0.25 eV wider."]}, "run_times": {"this_property": ["r²SCAN+U single point, 218 runs (spin-polarised): from 42 s (24 atoms, 128 k-points) to 6.1 min (48 atoms, 144 k-points) on 16 vCPUs (AMD EPYC), summing to 11 h.", "phonopy, phonon spectrum and thermal properties from given force constants (24 atoms): 2 s on 4 vCPUs (AMD EPYC).", "phonopy, phonon density of states from given force constants (24 atoms): 2 s on 4 vCPUs (AMD EPYC).", "phonopy, phonon dispersion from given force constants (24 atoms): 1 s on 4 vCPUs (AMD EPYC).", "Together these used 168 vCPU-hours."]}}